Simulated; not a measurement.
{"material": "amorphous SiO₂/largely crystalline HfO₂ with an oxide layer of 50% Hg and 50% Zr", "family": "dipole layers between amorphous silica and largely crystalline hafnia", "design": {"dopant": "Zr", "codopant": "Hg", "share": 50}, "added_cations_1e14_per_cm2": {"Hg": 3.63, "Zr": 3.63}, "method": "Learned potentials made this structure. NEP89 quenched the two films, and PET-MAD relaxed them, and then, with every mass set to 25 u, melted the middle of the stack at 5000 K, held it at 3200 K for 4.5 ps, cooled it to 1400 K in 9 ps and then to 100 K, and relaxed it. r²SCAN at 500 eV (PAW, Γ point, dipole correction) then relaxed it for up to 12 steps, towards 0.12 eV/Å. Atoms tagged 0 stayed where the potentials put them, and those tagged 2 moved as one body. The undoped stacks' and crystalline oxides' values were calculated beforehand in the DFT code, with the same PAW files. A threshold shift is the vacuum step of a blank, which is the same stack with a layer of HfO₂, less this stack's.", "check_against_measurements": "This method missed its check: for six elements, differences between mean shifts were 0.32 V off, where 0.25 was allowed and predicting no change gives 0.44. That supports a large change's direction, and not its size. The other quantities are unchecked. No measured shift was compared for Hg. No measured shift was compared for Zr.", "limits": "There is no silicon channel, gate metal or fixed charge, and the layer was put at the interface by hand. The potentials have no explicit long-range electrostatics. PET-MAD's energies favour large dipoles more than r²SCAN's do, so it probably exaggerates differences between layers. The slab's free faces can set its gap. The melt's height is fixed by an assumed volume for each oxide, which the added thickness mostly repeats.", "note": "This is one small glass. Its step scatters from glass to glass by 0.6 to 1.2 V, depending on the layer, so only the mean of many is a prediction. A state's shares are as the DFT code divides it among the atoms, and another division would give other shares.", "zero_of_the_shifts": "The blank only adds HfO₂ to HfO₂, which should shift nothing, yet its vacuum step lies 0.26 ± 0.05 V from that of the stack with no layer, for an unknown cause. So the zero of these shifts is unsure by about that much, and those from the blank were mostly more negative than the measured ones.", "r2SCAN": {"vacuum_step_hafnia_less_silica_eV": -0.487, "slab_gap_eV": 0.458, "highest_filled_state_shares": {"O": 0.94, "Si": 0.0, "Hf": 0.06, "Hg": 0.0, "Zr": 0.01}, "lowest_empty_state_shares": {"O": 0.44, "Si": 0.02, "Hf": 0.01, "Hg": 0.52, "Zr": 0.01}, "threshold_shift_V": -0.06, "largest_force_left_eV_per_angstrom": 1.387, "dopants": {"Hg": {"effective_coordination_number": 2.74, "oxygen_bond_angstrom": 2.164, "share_of_its_oxygens_on_Si": 0.6, "share_of_its_oxygens_on_Hf": 0.5}, "Zr": {"effective_coordination_number": 5.25, "oxygen_bond_angstrom": 2.073, "share_of_its_oxygens_on_Si": 0.32, "share_of_its_oxygens_on_Hf": 0.68}}, "Si_O_Si_bridges": 41, "oxygens_on_one_Si": 14, "O_O_bonds": 0}, "structure_from_the_learned_potentials": {"cell_angstrom": [10.5, 10.5, 29.0], "elements": "O O Si Si O O O O O Si O O O Si Si Si O O Si O Si O O Si O Si O Si O O O O O O O Si Si O Si O Si Si Si O O O Si Si O Si O O O O Si O O Si O O O O O O Si O O O O O Si O Hf O O O O Hf Hf Hf O O O O O Hf O Hf O Hf O O O O Hf Hf O O Hf O O O Hf Hf Hf O O O O Hf O O Hf O O Hf Hf O O O O O O O O Hf O Hf O O O O Hf O O O Hf Hf O Hf O O Hf O Hg O Hg O O O O Hg Zr O Hg O O O Zr Zr O Zr O O", "tags": "01011100010100111110101100111011011000000010000101000001101110110101001122121222111121212111222212121112122211222112112212211112111212212221121211111111111111111111", "positions_angstrom": [[4.548, 9.423, 6.152], [9.81, 3.456, 9.236], [1.286, 8.733, 8.761], [0.673, 2.637, 9.561], [9.194, 3.655, 19.215], [2.088, 0.165, 12.396], [8.358, 1.677, 8.323], [8.595, 7.397, 7.616], [8.01, 4.345, 7.428], [4.143, 6.527, 10.193], [7.079, 8.586, 5.663], [0.723, 1.59, 10.789], [4.397, 6.359, 8.539], [4.321, 5.8, 7.043], [8.279, 2.843, 15.047], [5.634, 4.496, 14.814], [8.939, 8.436, 10.123], [10.463, 5.013, 11.409], [8.868, 5.387, 11.169], [0.946, 1.65, 8.305], [9.352, 7.29, 9.034], [2.76, 8.645, 8.074], [5.908, 1.202, 9.532], [2.59, 8.843, 15.781], [8.089, 6.135, 5.436], [7.242, 4.876, 6.083], [9.15, 3.909, 14.148], [4.495, 2.008, 9.676], [0.918, 1.54, 18.2], [6.336, 0.711, 5.181], [4.373, 8.056, 10.695], [2.646, 6.008, 10.66], [6.229, 2.314, 7.22], [0.229, 0.899, 14.239], [2.18, 4.171, 12.516], [0.662, 1.818, 6.694], [0.393, 9.435, 6.087], [3.767, 2.085, 8.154], [6.037, 2.273, 5.622], [2.039, 2.406, 6.118], [8.977, 3.139, 7.892], [6.831, 1.205, 8.22], [1.968, 0.493, 10.862], [0.237, 0.528, 5.788], [6.647, 10.227, 7.6], [4.456, 2.57, 5.482], [3.451, 2.866, 6.737], [9.23, 8.194, 11.732], [1.895, 8.942, 5.645], [1.617, 4.82, 11.154], [9.952, 2.892, 6.609], [6.951, 3.549, 5.111], [3.434, 4.455, 7.019], [9.718, 8.455, 5.493], [8.378, 7.651, 6.028], [7.577, 4.36, 11.35], [1.755, 3.786, 9.868], [3.227, 8.516, 6.5], [0.316, 8.046, 11.994], [5.841, 6.072, 15.082], [4.381, 3.858, 15.595], [3.613, 6.975, 6.172], [3.385, 1.142, 10.438], [5.043, 3.236, 10.641], [6.135, 9.835, 6.102], [8.817, 5.899, 9.632], [0.512, 7.299, 8.938], [8.545, 6.719, 12.106], [0.296, 9.447, 7.7], [5.799, 5.492, 6.477], [5.915, 4.315, 11.563], [1.506, 9.687, 10.025], [1.449, 0.05, 22.36], [5.284, 8.804, 21.88], [3.678, 1.506, 18.012], [0.081, 0.053, 23.832], [9.224, 7.09, 20.329], [9.286, 1.799, 23.46], [1.448, 7.05, 22.358], [9.286, 8.798, 23.462], [1.658, 2.772, 15.968], [0.721, 8.932, 18.463], [1.035, 3.607, 20.295], [1.631, 7.692, 16.43], [5.329, 7.052, 23.838], [8.284, 9.986, 14.648], [8.141, 0.049, 23.888], [5.464, 5.289, 19.695], [2.561, 1.8, 22.076], [7.578, 3.429, 18.078], [6.55, 8.77, 14.037], [9.017, 0.399, 19.543], [0.082, 7.052, 23.833], [8.141, 3.55, 23.887], [4.034, 8.798, 23.463], [6.698, 7.05, 22.364], [2.511, 5.152, 17.644], [0.034, 5.305, 21.875], [7.466, 10.21, 18.131], [7.809, 1.8, 22.076], [6.337, 7.093, 20.33], [6.924, 9.902, 16.14], [5.074, 1.76, 19.593], [1.449, 3.55, 22.359], [0.413, 1.231, 16.257], [8.14, 7.049, 23.889], [5.33, 0.051, 23.837], [7.81, 5.301, 22.075], [6.91, 3.647, 15.527], [2.398, 0.023, 18.681], [7.812, 8.799, 22.076], [5.33, 3.551, 23.839], [4.033, 5.299, 23.465], [2.343, 8.781, 14.201], [4.043, 6.668, 19.39], [4.034, 1.798, 23.465], [4.984, 8.634, 19.717], [4.288, 3.645, 19.11], [0.034, 8.804, 21.876], [5.283, 5.304, 21.881], [10.489, 6.362, 17.932], [0.081, 3.551, 23.831], [2.888, 3.55, 23.887], [4.157, 8.521, 15.945], [8.649, 8.598, 18.347], [10.393, 2.005, 19.814], [6.576, 3.441, 20.185], [6.698, 0.049, 22.365], [6.029, 8.664, 18.021], [3.294, 8.76, 18.464], [8.23, 7.352, 16.052], [2.889, 0.049, 23.887], [9.876, 9.024, 19.903], [0.034, 1.804, 21.874], [2.562, 8.8, 22.072], [1.09, 0.146, 20.315], [9.285, 5.299, 23.461], [6.697, 3.55, 22.364], [5.282, 1.805, 21.881], [10.228, 5.553, 19.771], [7.98, 1.438, 14.334], [2.888, 7.049, 23.886], [10.026, 8.148, 16.873], [2.561, 5.3, 22.074], [4.508, 1.066, 13.884], [5.315, 5.712, 11.008], [1.179, 2.658, 13.448], [6.412, 10.376, 20.02], [5.676, 4.149, 13.176], [10.047, 8.79, 14.878], [8.821, 9.471, 12.638], [8.771, 5.735, 14.988], [0.75, 9.458, 13.333], [3.903, 0.087, 20.074], [5.46, 8.39, 12.373], [6.648, 5.124, 18.076], [1.352, 6.796, 20.22], [1.998, 10.283, 16.423], [6.052, 7.988, 15.972], [3.187, 3.416, 17.139], [9.0, 2.655, 16.528], [2.207, 6.961, 18.372], [9.328, 10.399, 16.616], [6.566, 1.699, 18.11]]}, "structure_after_r2SCAN": {"cell_angstrom": [10.5, 10.5, 29.0], "elements": "O O Si Si O O O O O Si O O O Si Si Si O O Si O Si O O Si O Si O Si O O O O O O O Si Si O Si O Si Si Si O O O Si Si O Si O O O O Si O O Si O O O O O O Si O O O O O Si O Hf O O O O Hf Hf Hf O O O O O Hf O Hf O Hf O O O O Hf Hf O O Hf O O O Hf Hf Hf O O O O Hf O O Hf O O Hf Hf O O O O O O O O Hf O Hf O O O O Hf O O O Hf Hf O Hf O O Hf O Hg O Hg O O O O Hg Zr O Hg O O O Zr Zr O Zr O O", "tags": "01011100010100111110101100111011011000000010000101000001101110110101001122121222111121212111222212121112122211222112112212211112111212212221121211111111111111111111", "positions_angstrom": [[4.548, 9.423, 6.152], [9.794, 3.392, 9.272], [1.286, 8.733, 8.761], [0.657, 2.571, 9.594], [9.015, 3.126, 18.997], [2.223, 0.121, 12.49], [8.358, 1.677, 8.323], [8.595, 7.397, 7.616], [8.01, 4.345, 7.428], [4.073, 6.481, 10.164], [7.079, 8.586, 5.663], [0.778, 1.512, 10.83], [4.397, 6.359, 8.539], [4.321, 5.8, 7.043], [8.098, 2.418, 14.864], [5.472, 4.025, 14.652], [8.793, 8.368, 10.038], [10.39, 4.92, 11.405], [8.822, 5.298, 11.068], [0.946, 1.65, 8.305], [9.357, 7.25, 9.0], [2.76, 8.645, 8.074], [5.92, 1.206, 9.54], [2.429, 8.379, 15.421], [8.089, 6.135, 5.436], [7.242, 4.876, 6.083], [8.955, 3.495, 13.951], [4.497, 1.986, 9.638], [0.731, 1.026, 17.971], [6.336, 0.711, 5.181], [4.227, 8.033, 10.605], [2.594, 5.945, 10.655], [6.229, 2.314, 7.22], [0.083, 0.72, 14.049], [2.048, 4.169, 12.573], [0.662, 1.818, 6.694], [0.393, 9.435, 6.087], [3.767, 2.085, 8.154], [6.037, 2.273, 5.622], [2.039, 2.406, 6.118], [8.977, 3.139, 7.892], [6.831, 1.205, 8.22], [2.045, 0.449, 10.911], [0.237, 0.528, 5.788], [6.647, 10.227, 7.6], [4.456, 2.57, 5.482], [3.451, 2.866, 6.737], [9.09, 8.078, 11.614], [1.895, 8.942, 5.645], [1.559, 4.774, 11.162], [9.952, 2.892, 6.609], [6.951, 3.549, 5.111], [3.434, 4.455, 7.019], [9.718, 8.455, 5.493], [8.378, 7.651, 6.028], [7.526, 4.286, 11.214], [1.737, 3.716, 9.91], [3.227, 8.516, 6.5], [0.188, 7.972, 11.788], [5.519, 5.569, 15.087], [4.245, 3.122, 15.217], [3.613, 6.975, 6.172], [3.44, 1.1, 10.469], [4.968, 3.296, 10.483], [6.135, 9.835, 6.102], [8.858, 5.832, 9.552], [0.512, 7.299, 8.938], [8.452, 6.602, 12.024], [0.296, 9.447, 7.7], [5.799, 5.492, 6.477], [5.875, 4.269, 11.449], [1.538, 9.662, 10.067], [1.24, -0.508, 22.128], [5.074, 8.246, 21.648], [3.506, 0.952, 17.723], [-0.129, -0.504, 23.6], [9.018, 6.546, 20.009], [9.077, 1.241, 23.228], [1.239, 6.492, 22.126], [9.077, 8.24, 23.23], [1.599, 2.282, 15.745], [0.567, 8.441, 18.171], [0.856, 3.058, 20.026], [1.495, 7.25, 16.124], [5.12, 6.495, 23.606], [8.056, 9.55, 14.539], [7.931, -0.509, 23.656], [5.206, 4.77, 19.508], [2.352, 1.242, 21.844], [7.319, 2.938, 17.992], [6.427, 8.337, 13.906], [8.828, -0.138, 19.309], [-0.128, 6.495, 23.601], [7.931, 2.992, 23.655], [3.824, 8.24, 23.231], [6.488, 6.492, 22.132], [2.479, 4.75, 17.191], [-0.176, 4.748, 21.643], [7.256, 9.688, 17.997], [7.6, 1.242, 21.844], [6.118, 6.541, 20.082], [6.674, 9.471, 16.033], [4.85, 1.202, 19.366], [1.239, 2.992, 22.127], [0.071, 0.882, 16.105], [7.931, 6.491, 23.657], [5.12, -0.506, 23.605], [7.6, 4.743, 21.843], [6.775, 3.243, 15.384], [2.201, -0.499, 18.432], [7.602, 8.241, 21.844], [5.12, 2.994, 23.607], [3.824, 4.741, 23.233], [2.224, 8.364, 13.842], [3.792, 6.156, 19.24], [3.824, 1.241, 23.233], [4.752, 8.095, 19.519], [4.022, 3.1, 18.89], [-0.175, 8.246, 21.644], [5.074, 4.747, 21.649], [10.361, 5.858, 17.646], [-0.129, 2.993, 23.599], [2.679, 2.993, 23.655], [4.005, 8.144, 15.614], [8.503, 8.101, 18.054], [10.203, 1.459, 19.619], [6.364, 2.895, 19.924], [6.489, -0.509, 22.133], [5.834, 8.057, 17.832], [3.119, 8.235, 18.184], [8.088, 7.033, 15.666], [2.679, -0.508, 23.655], [9.719, 8.45, 19.662], [-0.176, 1.247, 21.642], [2.353, 8.242, 21.84], [0.883, -0.405, 20.064], [9.076, 4.742, 23.229], [6.488, 2.992, 22.132], [5.073, 1.247, 21.649], [10.044, 5.006, 19.539], [7.742, 1.002, 14.213], [2.678, 6.492, 23.654], [9.902, 7.674, 16.613], [2.352, 4.742, 21.842], [3.098, 0.934, 14.484], [5.26, 5.713, 11.029], [0.853, 2.732, 13.425], [6.174, 9.827, 19.793], [5.65, 3.896, 13.017], [10.002, 8.463, 14.646], [8.667, 9.318, 12.54], [8.571, 5.323, 14.77], [0.589, 9.296, 13.198], [3.666, -0.436, 19.836], [5.324, 8.234, 12.259], [6.364, 4.604, 17.884], [1.154, 6.271, 19.949], [1.89, 9.852, 16.061], [5.852, 7.521, 15.831], [3.083, 2.942, 16.951], [8.908, 2.193, 16.294], [2.033, 6.454, 18.113], [9.141, 9.941, 16.38], [6.366, 1.168, 17.905]]}, "run_times": ["melt and quench of 2 cells with the learned potential PET-MAD, 64 runs (164 atoms): 2,432 to 6,068 s each on 4 vCPUs (AMD EPYC, Intel Xeon).", "r²SCAN relaxation, 117 runs (164 atoms): 139 to 2,108 s each on 16 vCPUs (AMD EPYC, Intel Xeon).", "HSE06 single point, 2 runs (164 atoms): 415 to 482 s each on 16 vCPUs (AMD EPYC)."]}